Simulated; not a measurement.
{"formula": "AgInS2", "space_group": "I-42d", "property": "vacancy", "of": {"defect": "S vacancy", "charge": 0}, "method": {"name": "r²SCAN supercell, relaxed in a fixed cell", "program": "dft", "known_error": "In 25 pure metals the vacancy's energy was 0.3 eV from the measured one on average and up to 1.1 eV off, and five vacancies other than O's in compounds with a gap were 0.2 to 1.1 eV too low; no alloy or metallic compound was checked, and of magnetic compounds only two oxides, whose O vacancies were 0.3 and 0.9 eV too high."}, "notes": ["It is in a supercell of 64 atoms that repeats every 11.8 Å.", "In the compound the chemical potential of S is at most its element's, and wherever it is lower, the vacancy costs less by as much.", "Only the neutral defect was calculated, though in a crystal with a gap a charged one may cost less.", "The remaining notes are on the crystal's structure and ground state.", "r²SCAN puts Cu's and Ag's filled d levels too high, so such a compound's gap is typically 0.6 to 1.1 eV too narrow, and can close."], "values": {"formation_energy_with_its_atom_put_in_its_element_eV": 2.15, "the_same_with_no_atom_moved_eV": 3.16, "element_as": "orthorhombic S₈ (space group Fddd)", "change_of_net_moment_muB": 0.0}, "structure": {"cell": {"a": 5.898, "c": 11.327}, "sites": [["Ag", "4a", 0, 0, 0], ["In", "4b", 0, 0, 0.5], ["S", "8d", 0.2619, 0.25, 0.125]], "relaxed_in": "r²SCAN", "starting_structure": "a measured one from the Crystallography Open Database"}, "ground_state": {"method": "r²SCAN", "program": "dft", "energy_above_hull_meV_per_atom": 0, "magnetic_order": "none"}, "notes_on_the_results": {"notes": ["Relaxing moves the nearest atoms: 2 In by 0.40 Å inwards on average; 2 Ag by 0.87 Å inwards on average. The distances that shorten by 0.4 Å or more, to under 3.6 Å, are 1 Ag–Ag from 4.09 to 2.80 Å, 4 Ag–In from 4.13 to 3.04 Å and 1 In–In from 4.09 to 3.57 Å.", "The crystal's gap in r²SCAN is 0.82 eV, and the vacancy leaves no level deep in it, and no free electrons or holes. Its filled levels lie in the valence band or near it, so any electrons that it frees have gone there.", "A learned potential (PET-OMat) gave DFT its first guess. It also pushed the atoms around this vacancy to look for other minima, and the lowest that it reached in that way led DFT to the form that counts. Such a search can miss a still lower one. Also relaxed: the same site from its first guess, 0.03 eV higher (its largest move is Ag's 0.62 Å and its tightest new contact is In–In at 2.98 Å)."]}, "run_times": {"this_property": ["The learned potential PET-OMat, relaxations of a supercell with a vacancy (63 atoms, 1 defect position): 43 s on 16 vCPUs (AMD EPYC).", "r²SCAN relaxation in a fixed cell, 4 runs (9 k-points): from 1.7 min (64 atoms, 4 steps) to 7.5 min (63 atoms, 9 steps) on 16 vCPUs, summing to 15 min.", "r²SCAN single point, 9 runs (63 atoms): from 34 s (9 k-points) to 2.5 min (9 k-points, spin-polarised) on 16 vCPUs (AMD EPYC), summing to 16 min.", "r²SCAN single point (8 atoms, 72 k-points): 3 s on 4 vCPUs (AMD EPYC).", "Together these used 8.5 vCPU-hours.", "Its runs, timed or not, include those on the perfect crystal, but not any shared ones behind its element's energy."]}}